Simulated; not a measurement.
{"formula": "K2Pb(SO4)2", "space_group": "R-3m", "property": "Seebeck coefficient against doping and temperature", "of": {"carriers": "electrons"}, "method": {"name": "Boltzmann equation at a constant relaxation time, on HSE06's bands with spin–orbit coupling, as our own script fitted them to its levels and r²SCAN's", "program": "The DFT code and BoltzTraP2 26.3.1", "known_error": "In our only tests with gaps over 1 eV in r²SCAN, on three oxides and TiCoSb, whose gaps reach 2.2 eV, it fell short of all 14 measured coefficients, typically by a third."}, "notes": ["BoltzTraP2 interpolated the bands from 117 k-points that symmetry leaves distinct, and misses further points near the edges by about 1 meV.", "Each mass is that of one parabolic band with as many electrons and the same conductivity or Seebeck coefficient.", "The values without an axis are for grains of all orientations side by side.", "While one sign of carrier conducts, the coefficient depends on how the relaxation time changes with energy, and not on its length. The second set of values has scattering in proportion to the density of states, which in doped crystals missed measurements by more, nearly always falling short, and sometimes had the wrong sign.", "The highest power factor is sought among the dopings of 10¹⁷ to 10²¹ per cm³ that give the coefficient the carriers' own sign, and leave the Fermi level within 0.5 eV of the gap.", "Doping only moves the Fermi level in the static crystal's bands, which is crude at 10²¹ per cm³. Phonon drag and polarons are left out, and whether the crystal can be so doped or so heated isn't calculated.", "The remaining notes are on the crystal's structure and ground state.", "The gap in r²SCAN is typically 20 to 30% too narrow, by our tests.", "With spin–orbit coupling a gap in r²SCAN is usually too narrow, so it needn't be nearer the real one than the gap without."], "caution": "The crystal's structure or ground state is in some doubt; see the notes after the results.", "structure": {"cell": {"a": 5.495, "c": 20.831}, "sites": [["K", "6c", 0, 0, 0.2019], ["Pb", "3a", 0, 0, 0], ["S", "6c", 0, 0, 0.4022], ["O", "6c", 0, 0, 0.3315], ["O", "18h", 0.1471, 0.8529, 0.5734]], "relaxed_in": "r²SCAN", "starting_structure": "a measured one from the Crystallography Open Database"}, "values": {"net_doping_per_cm3": [1e+18, 1e+19, 1e+20, 1e+21], "seebeck_coefficient_microvolt_per_K": {"300 K": [-708, -510, -316, -142], "600 K": [-776, -578, -380, -182], "900 K": [-793, -594, -396, -193]}, "seebeck_coefficient_with_scattering_by_density_of_states_microvolt_per_K": {"300 K": [-611, -413, -222, -69], "600 K": [-723, -525, -328, -142], "900 K": [-765, -566, -368, -172]}, "seebeck_coefficient_by_axis_microvolt_per_K": {"a": {"300 K": [-697, -499, -304, -131], "600 K": [-771, -572, -374, -178], "900 K": [-790, -592, -393, -191]}, "c": {"300 K": [-806, -607, -408, -196], "600 K": [-805, -607, -407, -200], "900 K": [-804, -605, -406, -200]}}, "conductivity_over_relaxation_time_1e18_per_ohm_m_s": {"300 K": [0.007, 0.07, 0.68, 5.5], "600 K": [0.0042, 0.042, 0.42, 3.7], "900 K": [0.003, 0.03, 0.3, 2.7]}, "conductivity_over_relaxation_time_by_axis_1e18_per_ohm_m_s": {"a": {"300 K": [0.0094, 0.094, 0.91, 6.9], "600 K": [0.0053, 0.053, 0.52, 4.6], "900 K": [0.0037, 0.037, 0.37, 3.3]}, "c": {"300 K": [0.0021, 0.021, 0.22, 2.6], "600 K": [0.002, 0.02, 0.2, 2.0], "900 K": [0.0016, 0.016, 0.16, 1.5]}}, "fermi_level_above_the_conduction_band_bottom_eV": {"300 K": [-0.15, -0.09, -0.03, 0.05], "600 K": [-0.37, -0.25, -0.13, 0.0], "900 K": [-0.6, -0.42, -0.24, -0.05]}, "conductivity_mass_in_electron_masses": {"300 K": [4.0, 4.0, 4.2, 5.1], "600 K": [6.7, 6.7, 6.8, 7.6], "900 K": [9.3, 9.3, 9.4, 10]}, "seebeck_mass_in_electron_masses": {"300 K": [5.3, 5.3, 5.4, 5.6], "600 K": [4.5, 4.5, 4.4, 4.1], "900 K": [3.4, 3.4, 3.3, 3.0]}, "highest_power_factor_over_relaxation_time_1e10_W_per_m_K2_s": {"300 K": 11, "600 K": 12, "900 K": 10}, "doping_at_that_power_factor_per_cm3": {"300 K": 7e+20, "600 K": 9e+20, "900 K": 9e+20}, "seebeck_coefficient_at_that_power_factor_microvolt_per_K": {"300 K": -166, "600 K": -195, "900 K": -203}, "gap_of_these_bands_eV": 5.36}, "ground_state": {"method": "r²SCAN", "program": "dft", "energy_above_hull_meV_per_atom": 0, "magnetic_order": "none"}, "notes_on_the_results": {"notes": ["The bands are r²SCAN's, corrected by a fit to HSE06's own levels at 41 k-points. Near the edges the fit misses a point that is left out of it by about 1 meV, on average.", "The bands have a gap of 5.36 eV, against a gap of 4.42 eV in r²SCAN with spin–orbit coupling.", "Within 0.3 eV of their bottom, the conduction bands have minima at the zone-boundary point k = (0, 0, 1.5) (one valley) and at the zone-boundary point k = (0.5, 0, 0.5) (3 valleys, 0.04 eV higher). Here k is in the reciprocal axes of the conventional cell. Valleys with a barrier of under 15 meV between them count as one.", "The remaining notes are on the crystal's structure and ground state.", "Learned potentials relaxed some other structures of this formula and put them higher, and DFT didn't calculate them, so one may still be lower."]}, "run_times": {"this_property": ["r²SCAN+SOC single point with band energies, 4 runs (13 atoms, 108 k-points): from 9 s (bands at 21 k-points) to 29 s (bands at 104 k-points) on 16 vCPUs (Intel Xeon), summing to 77 s.", "Gaussian-process model of a hybrid's correction to the bands, 3 runs: 1 s each on 4 vCPUs (AMD EPYC), summing to 3 s.", "HSE06+SOC single point with band energies, 2 runs (13 atoms, 25 k-points, light settings): 1.9 min (bands at 16 k-points) and 2.4 min (bands at 20 k-points) on 16 vCPUs (Intel Xeon).", "BoltzTraP2, band interpolation and Boltzmann transport (13 atoms, 7 bands, 117 irreducible k-points): 4 s on 4 vCPUs (AMD EPYC).", "BoltzTraP2, band interpolation and search for valleys (13 atoms, 7 bands, 117 irreducible k-points): 2 s on 4 vCPUs (AMD EPYC).", "Together these used 90 vCPU-minutes."]}}